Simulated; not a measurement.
{"formula": "Y12Ni6Te", "space_group": "Im-3", "property": "relaxed structure and formation energy", "method": {"name": "r²SCAN", "program": "dft", "known_error": "On alloys and other crystals with few anions or none in our tests, it missed measured formation enthalpies by 0.05 eV per atom and volumes by 1.5% on average. Its competing phases and elements may have used any of our builds. Put on one zero, their energies agreed within 0.13 meV per atom in nine of ten, but about one magnetic run in fifty ended in another state."}, "notes": ["A learned potential took the relaxation's first steps, and DFT finished it. No distortion of lower symmetry was looked for, except any that an order of spins or orbitals brings, so the crystal may be unstable against one.", "The values with spin–orbit coupling rest on a further run, with no atom moved. All the others leave it out.", "The hull is built from a list of measured and predicted phases of these elements, in the same method. Most of those were relaxed by a learned potential and then loosely by DFT, which in a few left the potential's cell as it was.", "In our tests the cohesive energies of 22 transition metals missed by 0.4 eV per atom on average, and a compound carries its elements' errors in proportion.", "The states at the Fermi level are averaged over about 0.1 eV.", "The formation energy is relative to hcp Y (ferromagnetic in r²SCAN, unlike the real metal; the moments lower that metal by about 40 meV per Y atom), ferromagnetic fcc Ni and trigonal Te.", "Our list of phases has no other structure of this formula, so none was compared."], "values": {"formation_energy_eV_per_atom": -0.404, "energy_above_hull_meV_per_atom": 13, "cohesive_energy_eV_per_atom": 4.6, "band_gap_eV": 0.0, "states_at_fermi_level_per_eV_per_atom": 0.91, "unenhanced_sommerfeld_coefficient_mJ_per_K2_per_mol_of_atoms": 2.14, "density_g_per_cm3": 5.5, "volume_Å3_per_atom": 24.56, "magnetic_order": "none", "formation_energy_with_spin_orbit_eV_per_atom": -0.403, "band_gap_with_spin_orbit_eV": 0.0, "states_at_fermi_level_with_spin_orbit_per_eV_per_atom": 0.91, "dimensions_of_bonding": 3, "is_polar": false, "nearest_neighbours_Å": {"Ni–Ni": 2.41, "Y–Ni": 2.61, "Y–Te": 3.54}, "neighbours": {"Y": "3 Ni (1 at 2.61 and 2 at 2.89 Å), 1 Te at 3.54 Å and 10 Y at 3.57 to 3.73 Å [1 more Ni at 3.54 Å]", "Ni": "1 Ni at 2.41 Å and 6 Y (2 at 2.61 and 4 at 2.89 Å)", "Te": "12 Y at 3.54 Å [TeY₁₂ icosahedron]"}, "lowest_mixture_of_other_formulas": [{"formula": "Y3Ni", "space_group": "Pnma", "share_of_atoms": 0.368, "formation_energy_eV_per_atom": -0.206, "structure_is_from": "the Materials Project"}, {"formula": "YNi", "space_group": "Pnma", "share_of_atoms": 0.342, "formation_energy_eV_per_atom": -0.374, "structure_is_from": "the Materials Project"}, {"formula": "Y7Ni2Te2", "space_group": "Imm2", "share_of_atoms": 0.289, "formation_energy_eV_per_atom": -0.736, "structure_is_by_analogy": true}], "energy_above_that_mixture_meV_per_atom": 13}, "structure": {"cell": {"a": 9.772}, "sites": [["Y", "24g", 0, 0.1888, 0.3094], ["Ni", "12e", 0.1234, 0, 0.5], ["Te", "2a", 0, 0, 0]], "relaxed_in": "r²SCAN", "before_relaxation": {"source": "a calculated one from the Alexandria database", "space_group": "Im-3", "cell": {"a": 9.795}, "sites": [["Y", "24g", 0, 0.1887, 0.3076], ["Ni", "12e", 0.1233, 0, 0.5], ["Te", "2a", 0, 0, 0]]}}, "notes_on_the_results": {"notes": ["The relaxed crystal is itself among the listed phases, one from Alexandria.", "No lower state came from starting with parallel or opposed spins."]}, "run_times": {"relaxation_and_ground_state": ["The learned potential PET-OMat, first guess at the structure, which DFT may not use (19 atoms): 12 s on 4 vCPUs (Intel Xeon).", "r²SCAN single point, 6 runs: from 9 s (19 atoms, 5×5×5 k-mesh, light settings) to 75 s (19 atoms, 6×6×6 k-mesh) on 4 vCPUs, summing to 4.1 min.", "r²SCAN single point, 6 runs (spin-polarised, light settings): from 13 s to 41 s (both of those: 19 atoms, 5×5×5 k-mesh) on 16 vCPUs, summing to 2.7 min.", "r²SCAN relaxation (19 atoms, 5×5×5 k-mesh, 5 steps): 24 s on 4 vCPUs (Intel Xeon 6975P-C).", "r²SCAN single point with band energies (19 atoms, 5×5×5 k-mesh, bands at 35 k-points): 39 s on 4 vCPUs (Intel Xeon 6975P-C).", "r²SCAN single point with density of states (19 atoms, 4×4×4 k-mesh, 8×8×8 k-mesh for the density of states): 11 s on 16 vCPUs (AMD EPYC).", "r²SCAN+SOC single point with density of states (19 atoms, 4×4×4 k-mesh, 8×8×8 k-mesh for the density of states): 5 s on one H100 GPU.", "Together these used 68 vCPU-minutes and 5 s of an H100."]}}